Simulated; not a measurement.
{"material": "amorphous Sn₅₂Ga₂₉Mg₁₉ oxide", "nominal_atomic_percent": {"Ga": 10.88, "Mg": 7.13, "O": 62.48, "Sn": 19.51}, "how_its_cells_were_made": "The learned potential PET-MAD-S 1.6 cooled 6 melts of about 99 atoms (starting temperature 3200 to 3800 K) at 71 to 83 K/ps, with its pressure corrected to DFT's, to 45% of their starting temperature, and then to 300 K in a few ps. VASP, in r²SCAN+rVV10 without spin, then relaxed each glass's atoms and volume at 0 K. Springs kept the hot anions from pairing. So fast a quench leaves more disorder than a real glass has, and the composition may really crystallise or unmix.", "cell": "Number 3 of 6. One cell's values scatter about the glass's.", "atoms_in_the_cell": {"Ga": 10, "Mg": 7, "O": 60, "Sn": 19}, "structure": {"method": "A learned potential's quench, last relaxed in r²SCAN+rVV10 by our DFT code.", "cubic_cell_side_angstrom": 10.631, "positions_angstrom": {"Ga": [[4.39, 4.03, 5.05], [9.33, 0.34, 0.5], [1.16, 5.31, 0.64], [4.38, 6.3, 3.02], [9.15, 8.48, 8.78], [0.7, 9.72, 6.68], [10.36, 4.07, 6.0], [5.27, 4.44, 7.98], [4.15, 1.47, 2.73], [7.14, 2.79, 6.16]], "Mg": [[5.88, 8.12, 7.55], [1.91, 4.43, 3.37], [2.71, 3.11, 8.14], [8.2, 10.62, 7.14], [7.53, 0.65, 3.83], [0.41, 8.65, 0.49], [7.09, 9.43, 10.31]], "O": [[5.03, 4.49, 2.6], [4.13, 4.12, 9.39], [3.43, 5.55, 4.44], [6.28, 9.66, 3.93], [0.43, 4.12, 2.06], [7.42, 0.68, 0.08], [9.01, 6.52, 8.49], [1.19, 8.81, 5.13], [2.7, 5.19, 1.64], [8.9, 9.65, 4.62], [4.75, 6.59, 1.11], [6.33, 5.84, 7.57], [8.48, 2.88, 3.42], [10.35, 6.55, 1.01], [5.23, 10.14, 6.56], [5.94, 8.93, 1.15], [8.87, 1.52, 8.51], [3.9, 4.08, 6.8], [9.25, 0.5, 2.44], [1.05, 1.21, 3.12], [3.57, 0.01, 1.55], [10.51, 4.73, 9.97], [6.16, 3.3, 0.54], [3.47, 0.37, 4.21], [7.27, 7.76, 6.19], [7.8, 5.19, 1.69], [6.19, 3.8, 4.89], [2.41, 8.41, 0.22], [3.9, 0.94, 9.47], [2.06, 6.7, 7.2], [2.79, 1.5, 6.87], [9.62, 2.24, 0.48], [9.73, 9.44, 7.35], [8.54, 4.02, 6.37], [3.97, 7.92, 5.85], [1.03, 6.18, 3.91], [6.11, 6.87, 3.5], [3.34, 2.49, 1.3], [2.07, 5.88, 9.62], [8.35, 7.97, 2.39], [10.29, 5.89, 6.4], [7.62, 1.16, 5.73], [6.23, 2.78, 7.89], [0.67, 0.05, 0.33], [0.78, 3.33, 4.76], [8.28, 3.94, 9.39], [0.43, 7.81, 9.14], [7.37, 9.21, 8.42], [2.06, 9.6, 7.9], [5.96, 1.71, 2.95], [0.42, 0.56, 5.56], [0.6, 3.77, 7.65], [0.38, 8.64, 2.52], [9.15, 9.22, 10.53], [3.3, 2.9, 4.01], [8.74, 6.44, 4.47], [1.53, 2.43, 9.64], [4.36, 8.61, 8.78], [7.38, 7.04, 10.35], [3.65, 8.12, 3.18]], "Sn": [[4.01, 8.71, 1.27], [8.16, 6.02, 6.6], [7.16, 2.31, 9.66], [6.79, 3.54, 2.63], [10.15, 2.44, 2.45], [7.58, 8.16, 4.29], [2.39, 1.03, 0.19], [0.47, 5.91, 8.26], [2.54, 7.81, 8.92], [4.26, 4.23, 0.71], [10.05, 6.9, 2.98], [4.53, 9.42, 4.74], [3.81, 10.57, 7.82], [2.02, 1.66, 5.01], [10.23, 2.8, 9.23], [2.25, 7.1, 5.23], [8.68, 5.57, 10.46], [10.62, 10.12, 3.74], [6.73, 7.05, 1.58]]}}, "density": {"method": "The volume that VASP's r²SCAN+rVV10 gave after the learned potential's quench.", "known_error": "It was 4% from the measured density (root mean square) in 45 oxide glasses and dense films.", "g_per_cm3": 5.64}, "thermal_conductivity": {"method": "Calculated by the harmonic theory of Allen and Feldman, in r²SCAN+rVV10 without spin, by our plane-wave PAW DFT code. That relaxed the cell's atoms again at its volume, to 0.003 eV/Å, and found its force constants by perturbation theory, at 500 eV and Γ. They were interpolated to 4×4×4 wavevectors, with the long-ranged forces of the Born charges. A mode's diffusivity sums its couplings to the others by the heat flux, and we gave that sum's delta function a Gaussian's standard deviation of 1.2 meV, which is four spacings of the lower half of the modes. The modes have Bose–Einstein statistics, and the structure is frozen at every temperature. Anharmonicity, the long free paths of sound waves, any electrons' heat and a film's interfaces are left out.", "known_error": "It usually reads low, and it failed its check on films. For about 55 bulk oxide glasses at room temperature, it gave a median 0.8 of the measured value, and 0.65 to 1.1 for eight in ten. About a quarter of those were measured as diffusivities, which we multiplied by our own heat capacities. For 19 oxide and nitride films the median was 0.8 too, but that range was 0.5 to 1.6, and it predicted the changes between one laboratory's films no better than assuming none. In–Zn and In–Ga–Zn oxides read 0.45 to 0.75, and no oxide of Hf or Zr could be checked. Other temperatures are nearly unchecked, and the cold values can be much lower still, as Si₃N₄'s was at 100 K.", "at_300_k_w_per_m_k": 0.786, "along_x_y_and_z_at_300_k_w_per_m_k": [0.778, 0.748, 0.832], "by_temperature_w_per_m_k": {"100 K": 0.411, "150 K": 0.557, "200 K": 0.66, "250 K": 0.734, "300 K": 0.786, "400 K": 0.851, "500 K": 0.887, "600 K": 0.908}}, "dielectric_response": {"method": "Perturbation theory in r²SCAN+rVV10 by our DFT code, on a shifted 2×2×2 mesh, with the ions' part from the harmonic modes at Γ. One soft mode can dominate that part in a cell.", "known_error": "These weren't themselves checked against measurements. In 356 oxide cells both constants were a median 2% above those of a method in VASP, whose static constant erred by about 25% against measured oxides. That one was 1.6 to 1.8 times too high for five of nine films with much La or Zr, and only 0.4 to 0.6 of the four highest measured constants, those of Nb₂O₅, SrTa₂O₆, LaLuO₃ and a bismuth borate.", "electronic_dielectric_constant": 3.82, "static_dielectric_constant": 12.5, "mean_born_charges_e": {"Ga": 2.96, "Mg": 2.2, "O": -1.98, "Sn": 3.89}}, "run_times": ["r²SCAN+rVV10 relaxation, perturbation theory with a field and Allen–Feldman sums in our DFT code (96 atoms): 736 s on 16 vCPUs (AMD EPYC)."]}